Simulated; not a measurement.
{"series": "H that leaves one passivated site, to end in a nearby bond (at H164, a dangling bond on Si, backed by two C and one N) in a stack of nitrided SiO₂ on 4H-SiC(11-20), by the charge", "what_changes": "the charge", "about": "These values are gathered from the members' own records, and the series may have further members that aren't given here. A pair of members is compared in the methods that have both. The methods disagree on it if two put it in opposite orders, each by more than any stated margin, and it's otherwise too close to tell if one is within that margin. Signs are counted likewise. A percentage is null where the mean size is within the margin. Agreement between methods doesn't show that they're right.", "quantities": [{"quantity": "the reverse barrier, in eV", "methods_and_checks": ["Plane-wave PAW DFT, with waves that fade out about a cutoff of 510 eV and end at 561, the one k-point (¼, ¼, ¼) and 0.01 eV of Gaussian smearing. A learned potential proposed each route, and r²SCAN and HSE06 each relaxed its ends and its elastic band, unless a member's note says otherwise. The other hybrids are single points on HSE06's path, and the other functionals on r²SCAN's. Each member has its own lowest route, so the partner atoms can differ, as well as what the series changes. A route has a start and an end. Each is this route's own local minimum, with the reactants or the products side by side, and their lowest form can lie well under it. Against 10 measured activation energies of H₂'s reaction with dangling bonds and of the H's loss, with zero-point terms, HSE06 was 0.35 eV off on average (16% of their size). That missed our marks, but beat predicting no change between like cases. The others' mean misses were: HISS 0.36 eV (17%), r²SCAN 0.39 eV (18%). At the Si and Ge of a channel, its barriers counted from H₂ in the gas were on average 0.33 eV too low (21%), and its energies to free an H atom 0.48 eV too high (18%). Some of the measured barriers count from H₂ dissolved in the oxide, which could move that first error by 0.1 eV (6%) either way. Those are all in Si, SiGe, SiC or SiO₂, and no other material's, passivant's or step's energy was checked."], "members": [{"member": "−1", "note": "It breaks Si1–C20 and Si1–H252. It forms C20–H252. In HSE06 and r²SCAN H252 ends on C20 alone, and not midway in a bond.", "HSE06": 0.27, "HISS": 0.33, "r²SCAN": 0.22}, {"member": "no added charge", "note": "It breaks Si1–C20 and Si1–H252. It forms C20–H252. In HSE06 and r²SCAN H252 ends on C20 alone, and not midway in a bond.", "HSE06": 0.5, "HISS": 0.6, "r²SCAN": 0.42, "RPBE": 0.41}, {"member": "+1", "note": "It breaks Si1–H252 and Si7–C8. It forms C8–H252. In HSE06 H252 ends on C8 alone, and not midway in a bond. In HSE06 and r²SCAN the program warned that an end may lie above its minimum, which would make the barrier from it too low. The two paths differ in whether Si7–H252 changes, so some of the functionals' spread may come from that.", "HSE06": 0.21, "HISS": 0.33, "r²SCAN": 0.18}], "agreement": {"margin": 0.05, "all methods": {"on_each_member's_sign": {"agree": 3, "disagree": 0}, "on_each_pair's_order": {"agree": 2, "disagree": 0, "too_close_to_tell": 1}}, "HISS against HSE06": {"on_each_member's_sign": {"agree": 3, "disagree": 0}, "on_each_pair's_order": {"agree": 2, "disagree": 0, "too_close_to_tell": 1}, "mean_difference": 0.0933, "mean_absolute_difference_as_percent_of_the_mean_size": 28.6, "mean_absolute_difference_in_changes_between_members_as_percent_of_their_mean_size": 20.7}, "r²SCAN against HSE06": {"on_each_member's_sign": {"agree": 3, "disagree": 0}, "on_each_pair's_order": {"agree": 2, "disagree": 0, "too_close_to_tell": 1}, "mean_difference": -0.0533, "mean_absolute_difference_as_percent_of_the_mean_size": 16.3, "mean_absolute_difference_in_changes_between_members_as_percent_of_their_mean_size": 17.2}}}, {"quantity": "the top's height over the separated reactants, with the site neutral, any molecule in the gas and any carrier at the band edge of 4H-SiC, in eV", "methods_and_checks": ["Plane-wave PAW DFT, with waves that fade out about a cutoff of 510 eV and end at 561, the one k-point (¼, ¼, ¼) and 0.01 eV of Gaussian smearing. A learned potential proposed each route, and r²SCAN and HSE06 each relaxed its ends and its elastic band, unless a member's note says otherwise. The other hybrids are single points on HSE06's path, and the other functionals on r²SCAN's. Each member has its own lowest route, so the partner atoms can differ, as well as what the series changes. A route has a start and an end. Each is this route's own local minimum, with the reactants or the products side by side, and their lowest form can lie well under it. Against 10 measured activation energies of H₂'s reaction with dangling bonds and of the H's loss, with zero-point terms, HSE06 was 0.35 eV off on average (16% of their size). That missed our marks, but beat predicting no change between like cases. The others' mean misses were: HISS 0.36 eV (17%), r²SCAN 0.39 eV (18%). At the Si and Ge of a channel, its barriers counted from H₂ in the gas were on average 0.33 eV too low (21%), and its energies to free an H atom 0.48 eV too high (18%). Some of the measured barriers count from H₂ dissolved in the oxide, which could move that first error by 0.1 eV (6%) either way. Those are all in Si, SiGe, SiC or SiO₂, and no other material's, passivant's or step's energy was checked."], "members": [{"member": "−1", "note": "It breaks Si1–C20 and Si1–H252. It forms C20–H252. In HSE06 and r²SCAN H252 ends on C20 alone, and not midway in a bond.", "HSE06": 3.13, "HISS": 3.2, "r²SCAN": 3.09}, {"member": "no added charge", "note": "It breaks Si1–C20 and Si1–H252. It forms C20–H252. In HSE06 and r²SCAN H252 ends on C20 alone, and not midway in a bond.", "HSE06": 3.2, "HISS": 3.44, "r²SCAN": 3.1, "RPBE": 2.96}, {"member": "+1", "note": "It breaks Si1–H252 and Si7–C8. It forms C8–H252. In HSE06 H252 ends on C8 alone, and not midway in a bond. In HSE06 and r²SCAN the program warned that an end may lie above its minimum, which would make the barrier from it too low. The two paths differ in whether Si7–H252 changes, so some of the functionals' spread may come from that.", "HSE06": 2.06, "HISS": 1.93, "r²SCAN": 2.39}], "agreement": {"margin": 0.05, "all methods": {"on_each_member's_sign": {"agree": 3, "disagree": 0}, "on_each_pair's_order": {"agree": 2, "disagree": 0, "too_close_to_tell": 1}}, "HISS against HSE06": {"on_each_member's_sign": {"agree": 3, "disagree": 0}, "on_each_pair's_order": {"agree": 3, "disagree": 0}, "mean_difference": 0.06, "mean_absolute_difference_as_percent_of_the_mean_size": 5.2, "mean_absolute_difference_in_changes_between_members_as_percent_of_their_mean_size": 32.5}, "r²SCAN against HSE06": {"on_each_member's_sign": {"agree": 3, "disagree": 0}, "on_each_pair's_order": {"agree": 2, "disagree": 0, "too_close_to_tell": 1}, "mean_difference": 0.0633, "mean_absolute_difference_as_percent_of_the_mean_size": 5.6, "mean_absolute_difference_in_changes_between_members_as_percent_of_their_mean_size": 37.7}}}]}